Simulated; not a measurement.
{"formula": "Cs2S", "space_group": "Pnma", "property": "lattice thermal conductivity", "of": {"temperature_K": 600}, "method": {"name": "the phonons' Boltzmann equation with three-phonon, four-phonon and isotope scattering, and wave-like tunnelling between branches, on forces from r²SCAN+rVV10", "program": "The DFT code, phono3py 4.13 and FourPhonon 1.3, with our own scripts for the force constants", "known_error": "In our tests near 300 K, some in PBEsol, crystals that were too anharmonic for this method or had imaginary modes came out at 0.3 to 4 times the measured value."}, "notes": ["An element's sites are numbered in the order in which the structure lists them.", "Wavevectors q are in the reciprocal axes of the conventional cell.", "The remaining notes are on the crystal's structure and ground state.", "The gap in r²SCAN+rVV10 is typically 20 to 30% too narrow, by our tests."], "caution": "Some of these results are doubtful; see the notes after them.", "values": {"conductivity_W_per_m_K": null}, "structure": {"cell": {"a": 8.416, "b": 5.356, "c": 10.377}, "sites": [["Cs", "4c", 0.0268, 0.25, 0.1769], ["Cs", "4c", 0.1495, 0.25, 0.5731], ["S", "4c", 0.2419, 0.25, 0.8897]], "relaxed_in": "r²SCAN+rVV10", "starting_structure": "a measured one from the Crystallography Open Database"}, "ground_state": {"method": "r²SCAN+rVV10", "program": "dft", "energy_above_hull_meV_per_atom": 0, "magnetic_order": "none"}, "notes_on_the_results": {"notes": ["The conductivity isn't settled, since in displacements as large as thermal motion's at 600 K the cubic forces are 37.9% of the harmonic ones, and we trust force constants of the lattice at rest only up to 30%. The fitted force constants give no imaginary phonon.", "Its phonons' widths are on average 13.5% of their frequencies, where we trust this perturbation theory only up to 8%. Without four-phonon scattering, whose calculated rates are unsure once they are so high, the mean width would be 8.6%. The solution itself came to 0.31 W/(m K), as a mean over directions. That and the figures below may be far off, and count as no values. In our tests, crystals that were too anharmonic mostly came out at 0.4 to 0.9 times their measured conductivities, but CuI at 4 times. The force constants were fitted to the forces in 118 randomly displaced supercells, with Born charges found by perturbation theory with r²SCAN.", "By direction, the solution came to 0.28 W/(m K) along a, 0.31 along b and 0.34 along c.", "The heat capacity is 1.06 MJ/(m³ K). In displacements as large as classical thermal motion's, the cubic forces are 38% of the harmonic ones. The strongest bonds set that figure, which says little of a loosely held atom. Over all the modes, most of which carry little heat, the phonons' widths are on average 13.5% of their frequencies, and would be 8.6% without four-phonon scattering. Four-phonon collisions make 29% of the scattering of those that carry the heat.", "Half of the heat is carried by phonons below 24 cm⁻¹, and nine tenths below 75, in a spectrum that reaches 213 and whose widest gap runs from 83 to 119. Half is carried by free paths of over 2.9 nm, in modes that hold 1.9% of the heat capacity. Half is carried by phonons that are faster than 1.2 km/s, and half by those that live longer than 2.3 ps. These medians follow whichever modes still carry the heat, so more scattering can raise them.", "By frequency, in steps of 20 cm⁻¹ from zero, the shares of the heat are 41, 29, 12, 10, 0, 0, 1 and 2%, with 4% above 160. By branch, counted from the lowest at each wavevector, the first 6 carry 22, 17, 23, 4, 4 and 1%, and the other 30 together 29%.", "These are the 8 modes with the largest shares of the heat on this mesh of 637 wavevectors, each with its number of equivalent wavevectors, its frequency, speed and lifetime, and their joint share: branch 3 at q = (0, 0, 1/7), ×2, 12 cm⁻¹, 2.7 km/s, 16 ps, 3.1%; branch 3 at q = (0, 1/13, 0), ×2, 12 cm⁻¹, 2.5 km/s, 14 ps, 2.4%; branch 3 at q = (1/7, 0, 1/7), ×4, 18 cm⁻¹, 2.4 km/s, 7.2 ps, 2.3%; branch 3 at q = (1/7, 1/13, 1/7), ×8, 22 cm⁻¹, 2.4 km/s, 3.6 ps, 1.9%; branch 3 at q = (1/7, 0, 0), ×2, 12 cm⁻¹, 2.0 km/s, 13 ps, 1.9%; branch 3 at q = (0, 1/13, 1/7), ×4, 17 cm⁻¹, 2.5 km/s, 5.2 ps, 1.6%; branch 1 at q = (1/7, 0, 0), ×2, 8 cm⁻¹, 1.4 km/s, 24 ps, 1.6%; branch 1 at q = (0, 1/13, 1/7), ×4, 9 cm⁻¹, 1.3 km/s, 18 ps, 1.5%. The modes nearest Γ also stand for the longer waves that the mesh misses, so their shares, and those of the lowest frequencies, depend on the mesh. The four-phonon rates are sampled at random, so the lifetime and share of a mode that is scattered mostly that way can be far off.", "It would be 26% higher without four-phonon scattering, the same with one isotope of each element, and the same by relaxation times, which treat every collision as resisting the flow. Tunnelling between modes gives 46% of it, or 0.14 W/(m K), which is left out of the shares of the heat above. Our own correction for the longest sound waves, which phono3py's mesh samples poorly, gives 6% of the conductivity. In grains of 100 nm, whose walls scatter every phonon, it is 0.30 W/(m K), or 97% as much. That includes 0.14 W/(m K) of tunnelling, which was calculated again with the walls' scattering added to the modes' widths. Of the heat in those grains, tunnelling aside, half is carried below 26 cm⁻¹ and nine tenths below 76, and the lowest three branches carry 59%. With tunnelling, the conductivity within such a grain is 0.27 W/(m K) along a, 0.30 along b and 0.33 along c. Tunnelling isn't calculated again for the mean values without four-phonon scattering and with one isotope of each element, but is held at 0.14 W/(m K).", "By the fitted force constants, the lowest optical mode at Γ is 32 cm⁻¹, moving the atoms mostly along b, with 90% of its kinetic energy on Cs (60% on Cs1 and 30% on Cs2); and the lowest mode of the waves that double the cell, at q = (0, 0, 1/2), is 20 cm⁻¹, moving the atoms mostly along b, with 90% of its kinetic energy on Cs (50% on Cs1 and 40% on Cs2). Under 40 cm⁻¹ the fit can be off by tens of cm⁻¹, and can hide a weak instability. A mode can be low because its atoms are heavy, so these shares needn't show which atom is held most loosely.", "At 600 K its phonons are strongly damped. Heat then also shifts their frequencies, which is left out, and can change the value by a third or more.", "A separate calculation of its harmonic spectrum, by frozen waves, found no imaginary mode at its own wavevectors."]}, "run_times": {"this_property": ["Drawing of randomly displaced supercells: 1 s on 4 vCPUs (AMD EPYC).", "r²SCAN+rVV10 single point, 122 runs: from 8 s (36 atoms, 6 k-points) to 27 s (60 atoms, 2×2×2 k-mesh) on 16 vCPUs (AMD EPYC), summing to 28 min.", "r²SCAN DFPT permittivity and Born charges with their ground state (12 atoms, 36 k-points, further k-points of its own for the field's response): 14 s on 16 vCPUs (AMD EPYC).", "phono3py and FourPhonon, phonon Boltzmann transport with three-phonon scattering and randomly sampled four-phonon processes, after a fit of force constants to given forces (12 atoms, 637 three-phonon q-points): 2.7 min on 16 vCPUs (AMD EPYC).", "Together these used 8.1 vCPU-hours."]}}